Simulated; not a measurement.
{"formula": "C5H12CuN2O4", "space_group": "P-1", "property": "electric field gradients and quadrupole couplings", "method": {"name": "r²SCAN+rVV10", "program": "dft", "known_error": "In our tests on 74 crystals, none a known magnet or with a U, 83 quadrupole couplings lay typically 10% from the measured ones, but small ones can be far off, and in four salts with nearly degenerate d orbitals Fe's Mössbauer splittings were mostly 1.6 to 3 times too large."}, "notes": ["The gradients are for atoms at rest. Vzz is the tensor's principal value of largest size. A coupling is the size of eQVzz/h, for the isotope's tabulated quadrupole moment Q (Stone, IAEA, INDC(NDS)-0833, 2021). A site's number counts its element's sites in the structure's order.", "The gradients are those of the magnetic state, whose order, uneven filling of the orbitals or slight distortion can give a site a gradient or an asymmetry that the structure's symmetry forbids. Where it makes a site's atoms differ, the largest is given. An NQR line leaves out the hyperfine field of that order, which would split it.", "Our tests had no ²H, and no ¹⁴N in a molecule. Where water or a CH₃, NH₃ or NH₄ group turns, a measured coupling is an average, and can be far smaller.", "The remaining notes are on the crystal's structure and ground state.", "Without a U, the gap in r²SCAN+rVV10 of a compound with moments on an open d shell can be several times too narrow.", "r²SCAN+rVV10 can choose the wrong magnetic order, or give one to a crystal that really has none."], "caution": "Some of these results are doubtful; see the notes after them.", "structure": {"cell": {"a": 6.071, "b": 8.205, "c": 8.159, "alpha": 103.33, "beta": 92.46, "gamma": 91.15}, "sites": [["N", "2i", 0.0532, 0.27, 0.1815], ["N", "2i", 0.2138, 0.6937, 0.305], ["H", "2i", 0.04, 0.4506, 0.6239], ["H", "2i", 0.0522, 0.2324, 0.5389], ["H", "2i", 0.1286, 0.3196, 0.7569], ["H", "2i", 0.1278, 0.8737, 0.1713], ["H", "2i", 0.1841, 0.9537, 0.3894], ["H", "2i", 0.2772, 0.1381, 0.935], ["H", "2i", 0.3296, 0.7691, 0.5609], ["H", "2i", 0.3239, 0.5496, 0.4711], ["H", "2i", 0.4118, 0.0911, 0.6515], ["H", "2i", 0.4497, 0.8351, 0.9734], ["H", "2i", 0.4698, 0.0466, 0.2369], ["H", "2i", 0.4682, 0.3207, 0.5827], ["Cu", "2i", 0.2972, 0.5193, 0.1], ["C", "2i", 0.0164, 0.3281, 0.6518], ["C", "2i", 0.2404, 0.8658, 0.2771], ["C", "2i", 0.3598, 0.6723, 0.4477], ["C", "2i", 0.4443, 0.1849, 0.9213], ["C", "2i", 0.4729, 0.9152, 0.2434], ["O", "2i", 0.0304, 0.3712, 0.0808], ["O", "2i", 0.0931, 0.8358, 0.82], ["O", "2i", 0.2236, 0.2867, 0.2744], ["O", "2i", 0.4382, 0.3584, 0.9247]], "relaxed_in": "r²SCAN+rVV10", "starting_structure": "a measured one from the Crystallography Open Database"}, "values": {"sites": {"N1": {"Vzz_1e21_V_per_m2": 1.0, "asymmetry": 0.24, "isotope": "14N", "quadrupole_coupling_size_MHz": 0.494, "highest_NQR_line_MHz": 0.4}, "N2": {"Vzz_1e21_V_per_m2": -6.37, "asymmetry": 0.05, "isotope": "14N", "quadrupole_coupling_size_MHz": 3.15, "highest_NQR_line_MHz": 2.4}, "H1": {"Vzz_1e21_V_per_m2": 2.82, "asymmetry": 0.07, "isotope": "2H", "quadrupole_coupling_size_MHz": 0.195, "highest_NQR_line_MHz": 0.15}, "H2": {"Vzz_1e21_V_per_m2": 2.64, "asymmetry": 0.08, "isotope": "2H", "quadrupole_coupling_size_MHz": 0.182, "highest_NQR_line_MHz": 0.14}, "H3": {"Vzz_1e21_V_per_m2": 2.67, "asymmetry": 0.06, "isotope": "2H", "quadrupole_coupling_size_MHz": 0.185, "highest_NQR_line_MHz": 0.141}, "H4": {"Vzz_1e21_V_per_m2": 2.67, "asymmetry": 0.06, "isotope": "2H", "quadrupole_coupling_size_MHz": 0.184, "highest_NQR_line_MHz": 0.141}, "H5": {"Vzz_1e21_V_per_m2": 2.63, "asymmetry": 0.07, "isotope": "2H", "quadrupole_coupling_size_MHz": 0.182, "highest_NQR_line_MHz": 0.139}, "H6": {"Vzz_1e21_V_per_m2": 2.66, "asymmetry": 0.06, "isotope": "2H", "quadrupole_coupling_size_MHz": 0.184, "highest_NQR_line_MHz": 0.14}, "H7": {"Vzz_1e21_V_per_m2": 2.65, "asymmetry": 0.07, "isotope": "2H", "quadrupole_coupling_size_MHz": 0.183, "highest_NQR_line_MHz": 0.141}, "H8": {"Vzz_1e21_V_per_m2": 2.79, "asymmetry": 0.07, "isotope": "2H", "quadrupole_coupling_size_MHz": 0.193, "highest_NQR_line_MHz": 0.148}, "H9": {"Vzz_1e21_V_per_m2": 2.76, "asymmetry": 0.03, "isotope": "2H", "quadrupole_coupling_size_MHz": 0.19, "highest_NQR_line_MHz": 0.144}, "H10": {"Vzz_1e21_V_per_m2": 2.6, "asymmetry": 0.07, "isotope": "2H", "quadrupole_coupling_size_MHz": 0.18, "highest_NQR_line_MHz": 0.138}, "H11": {"Vzz_1e21_V_per_m2": 2.72, "asymmetry": 0.01, "isotope": "2H", "quadrupole_coupling_size_MHz": 0.188, "highest_NQR_line_MHz": 0.141}, "H12": {"Vzz_1e21_V_per_m2": 2.81, "asymmetry": 0.06, "isotope": "2H", "quadrupole_coupling_size_MHz": 0.194, "highest_NQR_line_MHz": 0.148}, "Cu": {"Vzz_1e21_V_per_m2": -6.14, "asymmetry": 0.35, "Vzz_axis": "at 87° to its shortest bond (to O)", "isotope": "63Cu", "quadrupole_coupling_size_MHz": 32.6, "highest_NQR_line_MHz": 16.7}, "C1": {"Vzz_1e21_V_per_m2": 3.08, "asymmetry": 0.23}, "C2": {"Vzz_1e21_V_per_m2": 3.01, "asymmetry": 0.18}, "C3": {"Vzz_1e21_V_per_m2": 3.05, "asymmetry": 0.06}, "C4": {"Vzz_1e21_V_per_m2": 3.54, "asymmetry": 0.24}, "C5": {"Vzz_1e21_V_per_m2": 0.59, "asymmetry": 0.97}, "O1": {"Vzz_1e21_V_per_m2": 22.0, "asymmetry": 0.25, "isotope": "17O", "quadrupole_coupling_size_MHz": 13.6, "highest_NQR_line_MHz": 4.03}, "O2": {"Vzz_1e21_V_per_m2": -21.1, "asymmetry": 0.95, "isotope": "17O", "quadrupole_coupling_size_MHz": 13.0, "highest_NQR_line_MHz": 3.48}, "O3": {"Vzz_1e21_V_per_m2": 21.0, "asymmetry": 0.92, "isotope": "17O", "quadrupole_coupling_size_MHz": 13.0, "highest_NQR_line_MHz": 3.49}, "O4": {"Vzz_1e21_V_per_m2": -13.6, "asymmetry": 0.93, "isotope": "17O", "quadrupole_coupling_size_MHz": 8.44, "highest_NQR_line_MHz": 2.26}}}, "ground_state": {"method": "r²SCAN+rVV10", "program": "dft", "energy_above_hull_meV_per_atom": 359, "magnetic_order": "antiferromagnetic"}, "notes_on_the_results": {"notes": ["By Löwdin's projections, Cu's d orbitals hold 9.35 electrons, and dxy + dx²−y² − (dxz + dyz)/2 − dz² is −0.54, with z along the axis of Vzz. These counts move charge from anions to cations, so they compare only between sites with like neighbours, and to about 0.03 electron. A positive imbalance makes Vzz more positive, but uneven p orbitals, which aren't counted, often outweigh it.", "Where the asymmetry is near 1, Vzz's sign and axis say little."]}, "run_times": {"this_property": ["r²SCAN+rVV10 single point with electric field gradients (96 atoms, 60 k-points, spin-polarised): 3.2 min on 16 vCPUs (AMD EPYC).", "r²SCAN+rVV10 single point (96 atoms, 60 k-points, spin-polarised): 4.0 min on 16 vCPUs (AMD EPYC).", "Together these used 1.9 vCPU-hours."]}}